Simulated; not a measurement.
{"formula": "Li2NpSnCl8", "space_group": "P-1", "property": "Bader charges", "method": {"name": "r²SCAN+U (U = 1 eV on Np), with Bader's analysis of the density", "program": "our DFT code", "known_error": "In our tests on over 100 crystals, our DFT code's and VASP's mean charges of an element differed by 0.01 e in the median, and by about 0.3 e at most, in perchlorates, where our DFT code's match a calculation with all the electrons."}, "notes": ["Sites are numbered by element in the order of the structure's list, and are given only where an element's atoms differ by 0.05 e or more.", "A Bader charge is not an oxidation state: in a salt it's usually smaller, and in an alloy it also counts how the atoms share the space.", "Our own script averages the atoms' charges, and gives any maximum of the density on a bond between two like atoms of a non-metal or metalloid to those atoms.", "The values leave out spin–orbit coupling.", "The remaining notes are on the crystal's structure and ground state.", "The ground state's moments on neptunium are the spins alone, without the orbital moments that spin–orbit coupling brings. The real moments on neptunium, and their order, may be quite different, or they may vanish.", "r²SCAN+U can choose the wrong magnetic order, or give one to a crystal that really has none."], "caution": "The crystal's structure or ground state is in some doubt; see the notes after the results.", "values": {"mean_charges_e": {"Li": 0.91, "Np": 2.36, "Sn": 1.38, "Cl": -0.69}, "charges_of_unlike_sites_e": {"Cl1": -0.62, "Cl2": -0.69, "Cl3": -0.67, "Cl4": -0.8}, "mean_basin_volumes_Å3": {"Li": 3.8, "Np": 18.5, "Sn": 23.1, "Cl": 35.4}}, "structure": {"cell": {"a": 6.459, "b": 6.634, "c": 8.456, "alpha": 72.45, "beta": 89.97, "gamma": 78.84}, "sites": [["Li", "2i", 0.4559, 0.3595, 0.6751], ["Np", "1a", 0, 0, 0], ["Sn", "1b", 0, 0, 0.5], ["Cl", "2i", 0.1144, 0.2259, 0.1771], ["Cl", "2i", 0.1135, 0.2437, 0.7117], ["Cl", "2i", 0.3712, 0.7517, 0.0557], ["Cl", "2i", 0.3981, 0.7353, 0.5527]], "relaxed_in": "r²SCAN+U (U = 1 eV on Np)", "starting_structure": "a calculated one from the Alexandria database"}, "ground_state": {"method": "r²SCAN+U", "program": "our DFT code", "energy_above_hull_meV_per_atom": 85, "magnetic_order": "ferromagnetic", "kind_of_order_is_decided_in_this_method": false}, "notes_on_the_results": {"notes": ["The remaining notes are on the crystal's structure and ground state.", "The magnetic order is undecided, since the lowest states are too close to rank with confidence.", "The gap depends on the order: in r²SCAN+U and on the same k-points, another state, with opposed spins and no net moment, has a gap that is 0.06 eV wider."]}, "run_times": {"this_property": ["Our DFT code, r²SCAN+U single point with Bader charges (12 atoms, 120 k-points, spin-polarised): 91 s on 16 vCPUs (Intel Xeon)."]}}